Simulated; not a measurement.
{"formula": "Co3InB", "space_group": "Pm-3m", "property": "electric field gradients and quadrupole couplings", "method": {"name": "r²SCAN", "program": "dft", "known_error": "In our tests on 74 crystals, none a known magnet or with a U, 83 quadrupole couplings lay typically 10% from the measured ones, but small ones can be far off, and in four salts with nearly degenerate d orbitals Fe's Mössbauer splittings were mostly 1.6 to 3 times too large."}, "notes": ["The gradients are for atoms at rest. Vzz is the tensor's principal value of largest size. A coupling is the size of eQVzz/h, for the isotope's tabulated quadrupole moment Q (Stone, IAEA, INDC(NDS)-0833, 2021).", "Spin–orbit coupling is left out, which can move the gradients at and beside In. In our tests it moved some heavy elements' by next to nothing, and Bi's in Bi₂Se₃ by over half.", "The remaining notes are on the crystal's structure and ground state.", "r²SCAN puts the magnetic metals Cr, Fe and Co too low in energy beside many of their compounds, so one that has been made can seem unstable, most of all where that element is among its competing phases.", "r²SCAN can give a metal moments that are too large, or that the real one lacks, and can choose the wrong order."], "caution": "Some of these results are doubtful; see the notes after them.", "values": {"sites": {"Co": {"Vzz_1e21_V_per_m2": -6.73, "asymmetry": 0.27, "Vzz_axis": "along ⟨100⟩ (towards a neighbouring B)", "isotope": "59Co", "quadrupole_coupling_size_MHz": 68.4, "highest_NQR_line_MHz": 14.5}, "In": {"Vzz_1e21_V_per_m2": 1.27, "asymmetry": 0.0, "isotope": "115In", "quadrupole_coupling_size_MHz": 23.7, "highest_NQR_line_MHz": 3.94}, "B": {"Vzz_1e21_V_per_m2": -0.09, "asymmetry": 0.0, "isotope": "11B", "quadrupole_coupling_size_MHz": 0.087, "highest_NQR_line_MHz": 0.043}}}, "structure": {"cell": {"a": 3.864}, "sites": [["Co", "3c", 0, 0.5, 0.5], ["In", "1a", 0, 0, 0], ["B", "1b", 0.5, 0.5, 0.5]], "relaxed_in": "r²SCAN", "starting_structure": "a calculated one from the Alexandria database"}, "ground_state": {"method": "r²SCAN", "program": "dft", "energy_above_hull_meV_per_atom": 149, "magnetic_order": "antiferromagnetic", "kind_of_order_is_decided_in_this_method": false}, "notes_on_the_results": {"notes": ["By Löwdin's projections, Co's d orbitals hold 7.84 electrons, and dxy + dx²−y² − (dxz + dyz)/2 − dz² is +0.07, with z along the axis of Vzz. These counts move charge from anions to cations, so they compare only between sites with like neighbours, and to about 0.03 electron. A positive imbalance makes Vzz more positive, but uneven p orbitals, which aren't counted, often outweigh it.", "At In and B, a coarser mesh of k-points may change the gradient by up to a quarter, or by 0.04 × 10²¹ V/m² where it is small.", "The gradients are those of the magnetic state, whose order, uneven filling of the orbitals or slight distortion can give a site a gradient or an asymmetry that the structure's symmetry forbids. Where it makes a site's atoms differ, the largest is given. Vzz runs from −6.73 to −1.18 at Co. An NQR line leaves out the hyperfine field of that order, which would split it.", "The remaining notes are on the crystal's structure and ground state.", "The magnetic order is undecided, since the lowest states are too close to rank with confidence.", "In its magnetic order, a distortion strains the crystal by up to 0.8%, which is averaged out in the structure that is given."]}, "run_times": {"this_property": ["r²SCAN single point with electric field gradients, 2 runs (10 atoms, spin-polarised): 15 s (1,536 k-points) and 29 s (3,388 k-points) on 16 vCPUs (AMD EPYC).", "r²SCAN single point (10 atoms, 1,024 k-points, spin-polarised): 14 s on 16 vCPUs (AMD EPYC).", "Together these used 15 vCPU-minutes."]}}